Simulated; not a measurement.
{"formula": "CaO", "space_group": "Fm-3m", "property": "relaxed structure and ground state", "method": {"name": "HSEsol", "program": "dft", "in_general": "The crystal is relaxed with density functional theory in a plane-wave PAW code, using HSEsol, a hybrid of PBEsol with a quarter of exact exchange at short range, with spin. DFT starts from a learned potential's guess (PET-MAD or PET-OMat) where that lies near the starting structure, and from the starting structure too where the guess goes far. A few collinear magnetic orders are tried wherever a moment survives, and the relaxation keeps the starting symmetry unless such an order lowers it. All this is at 0 K, for perfectly ordered crystals, without zero-point energy, spin–orbit coupling, a Hubbard U or long-range dispersion forces. Here r²SCAN relaxes each crystal first and searches its magnetic orders. HSEsol then relaxes it again on a coarser k-mesh, and its energy is corrected to the usual mesh by the change that r²SCAN shows between the two. In HSE06, where we tested it, that leaves an error of about 2 meV per atom in an insulator, and up to 20 in a metal. Where both functionals give a crystal no moments and a gap of over 0.15 eV, and r²SCAN shows that the coarser mesh displaces its structure, that is corrected in the same way.", "caveats": ["HSEsol keeps HSE06's screening length, which HSE06's authors chose partly by its agreement with 13 solids' measured band gaps, and this crystal may have been among them."]}, "values": {"volume_Å3_per_atom": 13.42, "density_g_per_cm3": 3.47, "formation_energy_eV_per_atom": -3.104, "band_gap_eV": 5.21, "least_direct_gap_eV": 5.62, "magnetic_order": "none"}, "structure": {"cell": {"a": 4.753}, "sites": [["Ca", "4a", 0, 0, 0], ["O", "4b", 0.5, 0.5, 0.5]], "relaxed_in": "HSEsol", "starting_structure": "a measured one from the Crystallography Open Database", "before_relaxation": {"space_group": "Fm-3m", "cell": {"a": 4.811}, "sites": [["Ca", "4a", 0, 0, 0], ["O", "4b", 0.5, 0.5, 0.5]]}}, "measured": ["Measured at 300 K: a = 4.811 Å (Fiquet et al., Physics and Chemistry of Minerals, 1999; COD 9006712). The relaxed volume is 3.6% smaller."], "notes_on_the_results": {"notes": ["Relaxed CaO: space group Fm-3m, 2 atoms in the primitive cell, 13.42 Å³ per atom, 3.47 g/cm³", "Neighbours: Ca has 6 O at 2.38 Å [CaO₆ octahedron]. O has 6 Ca at 2.38 Å. The shortest Ca–Ca distance is 3.36 Å.", "Formation energy: −3.104 eV per atom, from fcc Ca (space group Fm-3m) and O₂ molecules.", "Magnetism: no moments.", "r²SCAN had relaxed the crystal to 13.78 Å³ per atom.", "Band gap (HSEsol): 5.21 eV, indirect, from Γ to X. The least direct gap is 5.62 eV, at X. On this structure r²SCAN's gap is 4.19 eV, and its least direct gap is 4.56 eV."]}, "run_times": {"this_calculation": ["r²SCAN single point, 4 runs (2 atoms): from 1 s to 4 s (both of those: 11×11×11 k-mesh) on 4 vCPUs (Intel Xeon), summing to 8 s.", "r²SCAN relaxation (2 atoms, 7×7×7 k-mesh, 4 steps): 6 s on 4 vCPUs (Intel Xeon).", "HSEsol relaxation (2 atoms, 5×5×5 k-mesh, 4 steps): 6 s on 16 vCPUs (Intel Xeon).", "r²SCAN single point with band energies, 2 runs (2 atoms, 7×7×7 k-mesh): 1 s (bands at 5 k-points) and 5 s (bands at 73 k-points) on 4 vCPUs (Intel Xeon).", "HSEsol single point (2 atoms, 6×6×6 k-mesh): 2 s on 16 vCPUs (Intel Xeon).", "Together these used 3.5 vCPU-minutes."]}}